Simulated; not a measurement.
{"material": "amorphous As₄₈Te₅₂", "nominal_atomic_percent": {"As": 48.0, "Te": 52.0}, "how_its_cells_were_made": "A learned potential (a NEP) cooled 6 melts of about 100 atoms (starting temperature 1200 K) at 0.7 K/ps, under 0.3 GPa, and another, PET-MAD, annealed them. VASP, in r²SCAN+rVV10 without spin, then relaxed each glass's atoms and volume at 0 K. The melts were cooled under a load, which was chosen to bring six trial glasses near their measured densities. So fast a quench leaves more disorder than a real glass has, and the composition may really crystallise or unmix.", "cells": 6, "density": {"method": "The volume that VASP's r²SCAN+rVV10 gave after the learned potential's quench.", "known_error": "It was about 4% under the measured density in 32 chalcogenide glasses and films.", "g_per_cm3": 5.34}, "thermal_conductivity": {"method": "Calculated by the harmonic theory of Allen and Feldman, in r²SCAN+rVV10 without spin, by our plane-wave PAW DFT code. That relaxed each cell's atoms again at its volume, to 0.003 eV/Å, and found its force constants by perturbation theory, at 300 eV and Γ. They were interpolated to 4×4×4 wavevectors, with the long-ranged forces of the Born charges. Those forces are left out in cells 1, 3, 4 and 5, where the filled and empty levels at that k-point, which may be a defect's, lie within 0.5 eV, and the levels there are smeared by 0.05 eV. A mode's diffusivity sums its couplings to the others by the heat flux, and we gave that sum's delta function a Gaussian's standard deviation of 0.31 to 0.32 meV, which is four spacings of the lower half of the modes. The modes have Bose–Einstein statistics, and the structure is frozen at every temperature. Anharmonicity, the long free paths of sound waves, any electrons' heat and a film's interfaces are left out.", "known_error": "It usually reads low, and it failed its check on changes. For about 35 chalcogenide glasses and films at room temperature, it gave a median of about 0.75 of the measured value, and 0.6 to 1.15 for eight in ten. Most bulk selenides read about 0.7, as did Ge₂Sb₂Te₅, the best-measured film, while one laboratory's films and two Te-rich glasses mostly read high. It followed the changes among bulk Ge–Ga–Se glasses, but among like tellurides it did worse than assuming none. Other temperatures are unchecked, and many such glasses soften or crystallise below 600 K.", "numerical_tests": "In tests on about ten chalcogenide cells, another k-point moved the value at 300 K by up to 4%, and the recommended 500 eV by about 1% at most. Leaving out the Born charges' forces lowered it by 2 to 6%. VASP's force constants, with our own sum, gave 7% more in one cell. Twice the atoms moved GeSe₂'s by −1 ± 3%.", "cautions": ["Some of these results are doubtful; see the notes after them."], "at_300_k_w_per_m_k": 0.132, "its_standard_error_over_the_cells": 0.004, "by_cell_at_300_k_w_per_m_k": {"1": 0.115, "2": 0.14, "3": 0.139, "4": 0.136, "5": 0.134, "6": 0.127}, "thermal_diffusivity_at_300_k_mm2_per_s": 0.105, "by_temperature_w_per_m_k": {"100 K": 0.124, "150 K": 0.129, "200 K": 0.13, "250 K": 0.131, "300 K": 0.132, "400 K": 0.132, "500 K": 0.133, "600 K": 0.133}, "notes_on_the_results": {"cautions": ["In cell 5, some interpolated modes away from Γ are imaginary, and are left out."]}}, "minimum_thermal_conductivity": {"method": "Cahill and Pohl's formula, for comparison, with the speeds of sound from Voigt's averages of VASP's r²SCAN+rVV10 elastic constants. For those a learned potential proposed how the ions follow a strain.", "known_error": "It reads high. For about 35 chalcogenides, the value at 300 K was a median 1.3 times the measured one, and 1.1 to 2.1 for eight in ten. Such cells' Young's moduli average about 14% under the measured ones, so the speeds are probably a little low.", "longitudinal_and_transverse_speeds_km_per_s": [2.24, 1.2], "at_300_k_w_per_m_k": 0.25, "at_high_temperature_w_per_m_k": 0.26}, "thermodynamics": {"method": "Our harmonic sums over the same r²SCAN+rVV10 modes of our DFT code, at constant volume.", "known_error": "They weren't checked against measurements. They leave out anharmonicity, expansion, the glass transition and the configurational entropy.", "heat_capacity_j_per_g_k": {"100 K": 0.188, "150 K": 0.215, "200 K": 0.226, "250 K": 0.232, "300 K": 0.236, "400 K": 0.239, "500 K": 0.241, "600 K": 0.242}, "vibrational_entropy_at_300_k_j_per_k_and_mole_of_atoms": 45.9, "zero_point_energy_mev_per_atom": 21.5}, "vibrations": {"method": "Our sums over the same harmonic r²SCAN+rVV10 modes and Allen–Feldman diffusivities of our DFT code, with the cells pooled. A participation ratio is 1 where all atoms share a mode's energy equally.", "known_error": "They weren't checked against measurements. In four cells of various glasses, VASP's wavenumbers agreed within about 5 cm⁻¹ (root mean square). So small a cell describes the lowest band poorly, and overstates a localised mode's participation ratio.", "columns": ["per cent of the modes", "their mean diffusivity in mm²/s", "per cent of the conductivity at 300 K", "their mean participation ratio at Γ", "per cent of the infrared intensity at Γ, by the Born charges of cells 2 and 6"], "by_wavenumber_per_cm": {"0 to 20": [3.3, 0.43, 14.1, 0.37, 1.3], "20 to 40": [11.3, 0.26, 28.8, 0.45, 4.8], "40 to 60": [13.9, 0.177, 24.3, 0.42, 8.5], "60 to 80": [13.6, 0.125, 16.6, 0.42, 10.3], "80 to 100": [10.0, 0.077, 7.5, 0.35, 9.9], "100 to 120": [6.1, 0.039, 2.3, 0.22, 11.2], "120 to 140": [3.9, 0.021, 0.8, 0.11, 8.2], "140 to 160": [4.2, 0.021, 0.8, 0.1, 12.5], "160 to 180": [6.6, 0.019, 1.2, 0.11, 12.2], "180 to 200": [10.2, 0.022, 2.0, 0.14, 10.8], "200 to 220": [8.3, 0.016, 1.2, 0.12, 5.6], "220 to 240": [5.9, 0.006, 0.3, 0.07, 3.5], "240 to 260": [2.6, 0.003, 0.1, 0.05, 1.1], "260 to 280": [0.1, 0.0, 0.0, 0.02, 0.1]}}, "run_times": ["r²SCAN+rVV10 relaxation, perturbation theory and Allen–Feldman sums in our DFT code, 4 runs (100 atoms): 878 to 2,762 s each on 16 vCPUs (AMD EPYC).", "r²SCAN+rVV10 relaxation, perturbation theory with a field and Allen–Feldman sums in our DFT code, 2 runs (100 atoms): 2,323 to 2,876 s each on 16 vCPUs (AMD EPYC)."]}